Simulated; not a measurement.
{"formula": "Sr2MnPd4Ge3", "space_group": "P-4m2", "property": "relaxed structure and formation energy", "method": {"name": "r²SCAN", "program": "dft", "known_error": "On magnetic metals in our tests, it missed measured formation enthalpies by 0.08 eV per atom and volumes by 2% on average. Its competing phases and elements may have used any of our builds. Put on one zero, their energies agreed within 0.13 meV per atom in nine of ten, but about one magnetic run in fifty ended in another state."}, "notes": ["A learned potential took the relaxation's first steps, and DFT finished it. No distortion of lower symmetry was looked for, except any that an order of spins or orbitals brings, so the crystal may be unstable against one.", "The hull is built from a list of measured and predicted phases of these elements, in the same method. Most of those were relaxed by a learned potential and then loosely by DFT, which in a few left the potential's cell as it was.", "In our tests the cohesive energies of 22 transition metals missed by 0.4 eV per atom on average, and a compound carries its elements' errors in proportion.", "The states at the Fermi level are averaged over about 0.1 eV.", "A label such as Pd1 counts that element's sites, in the structure's order.", "Our list of phases has no other structure of this formula, so none was compared.", "r²SCAN can give a metal moments that are too large, or that the real one lacks, and can choose the wrong order."], "structure": {"cell": {"a": 4.367, "c": 10.395}, "sites": [["Sr", "2g", 0, 0.5, 0.253], ["Mn", "1a", 0, 0, 0], ["Pd", "1c", 0.5, 0.5, 0.5], ["Pd", "1d", 0, 0, 0.5], ["Pd", "2g", 0, 0.5, 0.8663], ["Ge", "1b", 0.5, 0.5, 0], ["Ge", "2g", 0, 0.5, 0.624]], "relaxed_in": "r²SCAN", "before_relaxation": {"source": "a calculated one from the Alexandria database", "space_group": "P-4m2", "cell": {"a": 4.372, "c": 10.565}, "sites": [["Sr", "2g", 0, 0.5, 0.2518], ["Mn", "1a", 0, 0, 0], ["Pd", "1c", 0.5, 0.5, 0.5], ["Pd", "1d", 0, 0, 0.5], ["Pd", "2g", 0, 0.5, 0.8638], ["Ge", "1b", 0.5, 0.5, 0], ["Ge", "2g", 0, 0.5, 0.6239]]}}, "values": {"formation_energy_eV_per_atom": -0.675, "energy_above_hull_meV_per_atom": 42, "cohesive_energy_eV_per_atom": 4.16, "band_gap_eV": 0.0, "states_at_fermi_level_per_eV_per_atom": 0.44, "unenhanced_sommerfeld_coefficient_mJ_per_K2_per_mol_of_atoms": 1.04, "density_g_per_cm3": 7.32, "volume_Å3_per_atom": 19.82, "magnetic_order": "antiferromagnetic", "kind_of_order_is_decided_in_this_method": true, "net_moment_μB_per_formula_unit": 0.0, "dimensions_of_bonding": 3, "is_polar": false, "nearest_neighbours_Å": {"Pd–Ge": 2.52, "Mn–Pd": 2.59, "Sr–Pd": 3.33}, "neighbours": {"Sr": "8 Pd (4 at 3.33 and 4 at 3.37 Å), 6 Ge (4 at 3.34 and 2 at 3.42 Å) and 2 Mn at 3.42 Å [1 more Ge at 3.86 Å]", "Mn": "4 Pd at 2.59 Å, 4 Ge at 3.09 Å and 4 Sr at 3.42 Å [distorted cuboctahedron]", "Pd1 and Pd2": "4 Ge at 2.54 Å, 4 Pd at 3.09 Å and 4 Sr at 3.37 Å", "Pd3": "3 Ge (1 at 2.52 and 2 at 2.59 Å), 2 Mn at 2.59 Å and 4 Sr at 3.33 Å", "Ge1": "4 Pd at 2.59 Å, 4 Mn at 3.09 Å and 4 Sr at 3.42 Å [distorted cuboctahedron]", "Ge2": "5 Pd (1 at 2.52 and 4 at 2.54 Å) and 4 Sr at 3.34 Å [1 more Sr at 3.86 Å]"}, "lowest_mixture_of_other_formulas": [{"formula": "Sr3Pd4Ge4", "space_group": "Immm", "share_of_atoms": 0.55, "formation_energy_eV_per_atom": -0.773, "structure_is_from": "OQMD"}, {"formula": "SrPd2Ge2", "space_group": "I4/mmm", "share_of_atoms": 0.25, "formation_energy_eV_per_atom": -0.731, "structure_is_from": "the Materials Project"}, {"formula": "MnPd", "space_group": "P4/mmm", "share_of_atoms": 0.2, "formation_energy_eV_per_atom": -0.544, "structure_is_from": "the Materials Project"}], "energy_above_that_mixture_meV_per_atom": 42}, "notes_on_the_results": {"notes": ["The formation energy is relative to fcc Sr (ferromagnetic in r²SCAN, unlike the real metal; the moments lower that metal by about 8 meV per Sr atom), antiferromagnetic δ-Mn (lower in r²SCAN than its usual form), fcc Pd (ferromagnetic in r²SCAN, unlike the real metal; the moments lower that metal by about 10 meV per Pd atom) and diamond Ge."]}, "run_times": {"relaxation_and_ground_state": ["The learned potential PET-OMat, first guess at the structure, which DFT may not use (10 atoms): 7 s on 4 vCPUs (AMD EPYC).", "r²SCAN single point, 3 runs (10 atoms, spin-polarised): from 19 s (64 k-points) to 52 s (432 k-points) on 4 vCPUs (AMD EPYC), summing to 1.8 min.", "r²SCAN single point, 6 runs (20 atoms, spin-polarised): from 20 s (128 k-points, light settings) to 33 s (243 k-points) on 16 vCPUs (AMD EPYC), summing to 2.6 min.", "r²SCAN relaxation, 3 runs (spin-polarised): from 15 s (10 atoms, 196 k-points, 4 steps) to 71 s (20 atoms, 243 k-points, 5 steps) on 16 vCPUs (AMD EPYC), summing to 2.1 min.", "r²SCAN single point with band energies (20 atoms, 243 k-points, bands at 60 k-points, spin-polarised): 67 s on 16 vCPUs (AMD EPYC).", "Together these used 1.7 vCPU-hours."]}}